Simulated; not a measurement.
{"formula": "CaRu2P2", "space_group": "I4/mmm", "property": "Seebeck coefficient against doping and temperature", "of": {"carriers": "holes"}, "method": {"name": "Boltzmann equation at a constant relaxation time, on r²SCAN's bands with spin–orbit coupling", "program": "The DFT code and BoltzTraP2 26.3.1", "known_error": "In our tests on six undoped semimetals at 300 K, it had the wrong sign in four, and missed the measured coefficients by 9 to 177 μV/K. In later tests with the DFT code on ScAs and WSi₂, whose bands overlap by over 1 eV, it had the right signs, and missed their small coefficients by up to 7 μV/K. Our only test on a doped crystal whose bands overlap by over 0.1 eV in r²SCAN was Cu₃SbSe₄, which is really a semiconductor, and there it missed measured coefficients by up to 340 μV/K."}, "notes": ["Each mass is that of one parabolic band with as many holes and the same conductivity or Seebeck coefficient. Those are of the holes alone, and count the undoped crystal's own among them. The Seebeck mass is null where no such band was found.", "The values without an axis are for grains of all orientations side by side.", "While one sign of carrier conducts, the coefficient depends on how the relaxation time changes with energy, and not on its length. The second set of values has scattering in proportion to the density of states, which in doped crystals missed measurements by more, nearly always falling short, and sometimes had the wrong sign. Among undoped semimetals it had the measured sign in CoSi, NbP, NbAs, TaAs and ScAs, but on r²SCAN's bands not in Fe₂VAl.", "Doping only moves the Fermi level in the static crystal's bands, which is crude at 10²¹ per cm³. Phonon drag and polarons are left out, and whether the crystal can be so doped or so heated isn't calculated."], "caution": "Some of these results are doubtful; see the notes after them.", "structure": {"cell": {"a": 4.046, "c": 9.884}, "sites": [["Ca", "2a", 0, 0, 0], ["Ru", "4d", 0, 0.5, 0.25], ["P", "4e", 0, 0, 0.365]], "relaxed_in": "r²SCAN", "starting_structure": "a calculated one from the Materials Project"}, "values": {"net_doping_per_cm3": [1e+18, 1e+19, 1e+20, 1e+21], "seebeck_coefficient_microvolt_per_K": {"300 K": [-1, -1, -1, -1], "600 K": [-2, -2, -2, -2], "900 K": [-2, -2, -2, -2]}, "seebeck_coefficient_with_scattering_by_density_of_states_microvolt_per_K": {"300 K": [-2, -2, -2, -3], "600 K": [-4, -4, -4, -7], "900 K": [-7, -7, -7, -11]}, "seebeck_coefficient_by_axis_microvolt_per_K": {"a": {"300 K": [-1, -1, -1, -1], "600 K": [-2, -2, -2, -2], "900 K": [-2, -2, -2, -2]}, "c": {"300 K": [0, 0, 0, -1], "600 K": [-1, -1, -1, -1], "900 K": [-2, -2, -2, -2]}}, "conductivity_over_relaxation_time_1e18_per_ohm_m_s": {"300 K": [360, 360, 360, 360], "600 K": [360, 360, 360, 360], "900 K": [360, 360, 360, 360]}, "conductivity_over_relaxation_time_by_axis_1e18_per_ohm_m_s": {"a": {"300 K": [300, 300, 300, 300], "600 K": [300, 300, 300, 300], "900 K": [300, 300, 300, 300]}, "c": {"300 K": [470, 470, 470, 470], "600 K": [470, 470, 470, 470], "900 K": [470, 470, 470, 470]}}, "undoped_seebeck_coefficient_microvolt_per_K": {"300 K": -1, "600 K": -2, "900 K": -2}, "undoped_seebeck_coefficient_with_scattering_by_density_of_states_microvolt_per_K": {"300 K": -2, "600 K": -4, "900 K": -7}, "undoped_seebeck_coefficient_by_axis_microvolt_per_K": {"a": {"300 K": -1, "600 K": -2, "900 K": -2}, "c": {"300 K": 0, "600 K": -1, "900 K": -2}}, "undoped_conductivity_over_relaxation_time_1e18_per_ohm_m_s": {"300 K": 360, "600 K": 360, "900 K": 360}, "undoped_conductivity_over_relaxation_time_by_axis_1e18_per_ohm_m_s": {"a": {"300 K": 300, "600 K": 300, "900 K": 300}, "c": {"300 K": 470, "600 K": 470, "900 K": 470}}, "undoped_carriers_of_each_sign_per_cm3": {"300 K": 5e+21, "600 K": 5e+21, "900 K": 5.1e+21}, "fermi_level_below_the_valence_band_top_eV": {"300 K": [1.24, 1.24, 1.25, 1.31], "600 K": [1.24, 1.24, 1.25, 1.31], "900 K": [1.24, 1.24, 1.25, 1.3]}, "conductivity_mass_in_electron_masses": {"300 K": [0.71, 0.71, 0.72, 0.76], "600 K": [0.72, 0.72, 0.72, 0.76], "900 K": [0.72, 0.72, 0.73, 0.77]}, "seebeck_mass_in_electron_masses": {"300 K": [null, null, null, null], "600 K": [0.39, 0.39, 0.39, 0.4], "900 K": [0.42, 0.42, 0.42, 0.44]}, "overlap_of_these_bands_eV": 2.4}, "ground_state": {"method": "r²SCAN", "program": "dft", "energy_above_hull_meV_per_atom": 0, "magnetic_order": "none"}, "notes_on_the_results": {"notes": ["The undoped crystal's own electrons and holes change the coefficient by 10 μV/K or more up to 10²¹ per cm³ at 300 K, up to 10²¹ at 600 K and up to 10²¹ at 900 K, and the second set's often at heavier doping and lower temperature too. Those values, of which some even have their sign reversed, hang on the overlap, and on giving electrons and holes the same relaxation time. r²SCAN can close a real gap. HSE06 gives these bands no gap.", "The bands have an overlap of 2.40 eV, against an overlap of 2.42 eV without spin–orbit coupling. A narrow gap or an overlap can change much with the method, and these results with it.", "Within 0.3 eV of their top, the valence bands have maxima at a point near k = (0.16, 0.16, 1) (4 valleys) and at a point near k = (0.19, 0, 1) (4 valleys, 0.11 eV lower). Here k is in the reciprocal axes of the conventional cell. Valleys with a barrier of under 15 meV between them count as one.", "BoltzTraP2 interpolated the bands from 826 k-points that symmetry leaves distinct, and misses further points in and around the overlap by about 5 meV.", "If the real crystal has a gap, even HSE06 may leave it too narrow or closed, since the structure was relaxed without one, which can move the bonds that set it.", "The undoped values hang on the overlap, and the coefficient above all on the assumption that electrons and holes have the same relaxation time.", "No doping that was calculated gives the coefficient the carriers' own sign, so they have no power factor."]}, "run_times": {"this_property": ["r²SCAN+SOC single point with band energies, 4 runs (5 atoms, 600 k-points): from 9 s (bands at 60 k-points) to 18 s (bands at 255 k-points) on 16 vCPUs (AMD EPYC), summing to 61 s.", "BoltzTraP2, band interpolation and Boltzmann transport (5 atoms, 9 bands, 826 irreducible k-points): 42 s on 4 vCPUs (AMD EPYC).", "BoltzTraP2, band interpolation and search for valleys (5 atoms, 9 bands, 826 irreducible k-points): 39 s on 4 vCPUs (AMD EPYC).", "Together these used 22 vCPU-minutes."]}}